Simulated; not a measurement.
{"formula": "AgAu2Zn", "space_group": "P4/mmm", "property": "relaxed structure and formation energy", "method": {"name": "r²SCAN", "program": "dft", "known_error": "On alloys and other crystals with few anions or none in our tests, it missed measured formation enthalpies by 0.05 eV per atom and volumes by 1.5% on average. Its competing phases and elements may have used any of our builds. Put on one zero, their energies agreed within 0.13 meV per atom in nine of ten, but about one magnetic run in fifty ended in another state."}, "notes": ["The values with spin–orbit coupling rest on a further run, with no atom moved. All the others leave it out.", "The hull is built from a list of measured and predicted phases of these elements, in the same method. Most of those were relaxed by a learned potential and then loosely by DFT, which in a few left the potential's cell as it was.", "In our tests the cohesive energies of 22 transition metals missed by 0.4 eV per atom on average, and a compound carries its elements' errors in proportion.", "The states at the Fermi level are averaged over about 0.1 eV.", "The formation energy is relative to fcc Ag, fcc Au and hcp Zn."], "values": {"formation_energy_eV_per_atom": -0.161, "energy_above_hull_meV_per_atom": 0, "cohesive_energy_eV_per_atom": 2.96, "band_gap_eV": 0.0, "states_at_fermi_level_per_eV_per_atom": 0.25, "unenhanced_sommerfeld_coefficient_mJ_per_K2_per_mol_of_atoms": 0.6, "density_g_per_cm3": 14.26, "volume_Å3_per_atom": 16.51, "magnetic_order": "none", "formation_energy_with_spin_orbit_eV_per_atom": -0.164, "band_gap_with_spin_orbit_eV": 0.0, "states_at_fermi_level_with_spin_orbit_per_eV_per_atom": 0.26, "dimensions_of_bonding": 3, "is_polar": false, "nearest_neighbours_Å": {"Au–Zn": 2.7, "Ag–Au": 2.92}, "neighbours": {"Ag": "8 Au at 2.92 Å and 4 Ag at 2.99 Å [cuboctahedron]", "Au": "4 Zn at 2.70 Å, 4 Ag at 2.92 Å and 4 Au at 2.99 Å", "Zn": "8 Au at 2.70 Å and 4 Zn at 2.99 Å [distorted cuboctahedron]"}, "shortest_distances_of_other_pairs_Å": {"Ag–Zn": 3.69}, "lowest_mixture_of_other_formulas": [{"formula": "Ag4Au5Zn", "space_group": "P4/mmm", "share_of_atoms": 0.625, "formation_energy_eV_per_atom": -0.11, "structure_is_from": "Alexandria"}, {"formula": "AuZn", "space_group": "P2_13", "share_of_atoms": 0.375, "formation_energy_eV_per_atom": -0.232, "structure_is_by_analogy": true}], "energy_above_that_mixture_meV_per_atom": -5}, "structure": {"cell": {"a": 2.993, "c": 7.371}, "sites": [["Ag", "1a", 0, 0, 0], ["Au", "2h", 0.5, 0.5, 0.2726], ["Zn", "1b", 0, 0, 0.5]], "relaxed_in": "r²SCAN", "before_relaxation": {"source": "a calculated one from the Alexandria database", "space_group": "Pmmm", "cell": {"a": 3.023, "b": 3.534, "c": 6.423}, "sites": [["Ag", "1a", 0, 0, 0], ["Au", "2t", 0.5, 0.5, 0.2699], ["Zn", "1c", 0, 0, 0.5]]}}, "notes_on_the_results": {"notes": ["DFT reaches this structure both by itself and after a learned potential has taken the relaxation's first steps. No distortion of lower symmetry was looked for, except any that an order of spins or orbitals brings, so the crystal may be unstable against one.", "The crystal's relaxation began in space group Pmmm with 4 atoms in the primitive cell, and ended within 0.03 Å of the higher symmetry of space group P4/mmm.", "The AuZn in the mixture lies 10 meV per atom below a measured form, which is in space group Pm-3m (COD 1510322).", "Learned potentials relaxed some other structures of this formula and put them higher, and DFT didn't calculate them, so one may still be lower. The nearest are in space groups Pmmm and Fm-3m, and are estimated to lie about 20 and 55 meV per atom higher.", "The relaxed crystal is itself among the listed phases, one built by analogy with a form of CuAgAu₂.", "No lower state came from starting with parallel spins."]}, "run_times": {"relaxation_and_ground_state": ["The learned potential PET-MAD, first guess at the structure, which DFT may not use (4 atoms): 12 s on 4 vCPUs (Intel Xeon).", "r²SCAN single point, 5 runs (4 atoms): from 3 s (144 k-points, spin-polarised) to 16 s (486 k-points, spin-polarised, light settings) on 4 vCPUs, summing to 47 s.", "r²SCAN relaxation (4 atoms, 560 k-points, 10 steps): 4 s on one H100 GPU.", "r²SCAN relaxation, 4 runs (4 atoms): from 4 s (210 k-points, 3 steps) to 47 s (3,080 k-points, 9 steps) on 4 vCPUs, summing to 97 s.", "r²SCAN single point with band energies (4 atoms, 648 k-points, bands at 524 k-points): 19 s on 4 vCPUs (AMD EPYC 7R32).", "r²SCAN single point with density of states (4 atoms, 2,000 k-points): 27 s on 4 vCPUs (Intel Xeon Platinum 8488C).", "r²SCAN+SOC single point with density of states (4 atoms, 2,000 k-points): 21 s on 16 vCPUs (AMD EPYC).", "Together these used 19 vCPU-minutes and 4 s of an H100."]}}